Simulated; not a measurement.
{"formula": "Mg3CdTe4", "space_group": "P-43m", "property": "a dopant's or impurity's charge states, levels and formation energy", "of": {"defect": "V on Cd's site"}, "series": ["Guests on Cd's site in Mg3CdTe4 (P-43m)", "V on Cd's site in different crystals"], "results": {"r²SCAN+rVV10": {"method": {"name": "r²SCAN+rVV10 supercell at one k-point, searched from several starting structures in PBEsol, corrected for its size, and set against HSE06's band edges, with the energies of the states that are stable or nearly so from a larger supercell of 96 atoms", "program": "VASP 6.6.1 for the supercells and the alignment of the band edges, and our DFT code for the host's permittivities, gap in HSE06 and competing phases, with our own scripts for the search, the relaxations and the size correction", "known_error": "As it's run here, against 45 measured levels of 3d metals on a site (19 in Si or Ge), this method was 0.21 eV off on average, or 17% of the gap (101% at worst), and mostly too high, where guessing mid-gap is 24% off. Any that it didn't find in the gap (8) count as at its edge. That missed our pass mark, since it often mistook the change from one guest to another. As it's run here, 30 levels of 3d metals were 0.19 eV from measured ones on average, or 22% of their mean depth, and mostly too high. Any that it didn't find in the gap (1) count as at its edge. The tests of the method as it's run here weren't blind: the calculation, and our rules for which values count, were refined after results on those cases had been seen, though nothing was fitted to them. With earlier builds and no larger supercell, a blind test passed our mark on 28 levels of Ti to Cu, nearly all in tetrahedral semiconductors, whose depths were 0.18 eV from measured ones on average (21% of the mean depth), though both in gaps of over 3.5 eV were 0.8 eV too high. Formation energies were checked only for 8 interstitial 3d metals in Si, and were 0.43 eV (16%) from measured ones on average, and mostly too low.", "formation_energies": "They are VASP's, all lowered by 0.03 eV, which is our DFT code's difference from it on single points at a charge of 0, each with its own elements. That is because VASP's PAW files here are lighter."}, "values": {"host_band_gap_in_HSE06_eV": 2.75, "stable_charges": [1, 0], "transition_levels": [{"charges": "+1/0", "above_valence_band_eV": 1.2, "below_conduction_band_eV": 1.55}], "formation_energy_with_fermi_level_at_valence_band_top_eV": {"+2": 0.34, "+1": -0.01, "0": 1.19, "-1": 4.03}, "formation_energy_with_fermi_level_in_mid_gap_eV": 1.19, "growth_for_these_energies": {"favours_the_defect": "most", "chemical_potentials_from_elements_at_0_K_eV": {"V": -0.25, "Cd": 0.0}, "in_equilibrium_with": ["solid CdTe from the Materials Project", "solid VTe from the Materials Project"]}, "unpaired_electrons": {"+1": 2, "0": 3}}, "bader_charges": {"method": "Bader's partition of r²SCAN+rVV10's density in our DFT code, on VASP's structures and spins, in units of e. They are usually much smaller than formal charges.", "by_the_cell's_charge": {"+1": {"guest": 1.26, "atom_that_it_replaces": 0.62, "nearest_neighbours": [{"element": "Te", "count": 4, "mean_charge": -1.34, "in_the_perfect_crystal": -1.36}]}, "0": {"guest": 1.13, "atom_that_it_replaces": 0.62, "nearest_neighbours": [{"element": "Te", "count": 4, "mean_charge": -1.48, "in_the_perfect_crystal": -1.36}]}}}, "second_code": {"method": "Our DFT code repeated the stable states in r²SCAN+rVV10 as single points on VASP's structures and spins, with its own PAW files and its own energies of the elements. It then searched each for a lower electronic state, with the spin free and the atoms held. The structures, the band edges, any change in a larger supercell and any hydrogen-like estimate are taken from the first calculation, so those aren't checked.", "levels_above_valence_band": {"(+1/0)": {"VASP_eV": 1.2, "dft_eV": 1.21, "difference_as_percent_of_the_gap": 0.1}}, "formation_energy_from_the_elements_in_mid_gap": {"VASP_eV": 0.97, "dft_eV": 0.94, "difference_as_percent": -3.5}, "search_by_charge": {"+1": "It found no state more than 0.05 eV lower.", "0": "It found no state more than 0.05 eV lower."}}}, "HSE06": {"method": {"name": "HSE06 supercell at one k-point, with the atoms relaxed from where r²SCAN+rVV10 left them after a search in PBEsol, and corrected for its size, with r²SCAN+rVV10's changes of energy in a larger supercell of 96 atoms", "program": "Our DFT code, after the semilocal runs in VASP 6.6.1, with our own scripts for the search, the relaxations and the size correction", "known_error": "As it's run here, against 45 measured levels of 3d metals on a site (19 in Si or Ge), this method was 0.18 eV off on average, or 16% of the gap (101% at worst), where guessing mid-gap is 24% off. Any that it didn't find in the gap (7) count as at its edge. That missed our pass mark, since it often mistook the change from one guest to another. As it's run here, 30 levels of 3d metals were 0.18 eV from measured ones on average, or 21% of their mean depth. Any that it didn't find in the gap (5) count as at its edge. The tests of the method as it's run here weren't blind: the calculation, and our rules for which values count, were refined after results on those cases had been seen, though nothing was fitted to them."}, "values": {"host_band_gap_eV": 2.75, "stable_charges": [1, 0], "transition_levels": [{"charges": "+1/0", "above_valence_band_eV": 0.92, "below_conduction_band_eV": 1.84}], "capture_of_a_carrier": {"charge_before": 1, "captures": "electron", "zero_phonon_line_eV": 1.84, "relaxation_energy_eV": 0.36, "mean_phonon_energy_meV": 24, "huang_rhys_factor": 15.3, "classical_barrier_to_nonradiative_capture_eV": 1.49, "emission_peak_if_radiative_eV": 1.47, "emission_width_at_300_K_eV": 0.33}}}, "DD-RSH-CAM": {"method": {"name": "DD-RSH-CAM supercell at one k-point, with the atoms relaxed from where r²SCAN+rVV10 left them after a search in PBEsol, and corrected for its size, with r²SCAN+rVV10's changes of energy in a larger supercell of 96 atoms", "program": "Our DFT code, after the semilocal runs in VASP 6.6.1, with our own scripts for the search, the relaxations and the size correction", "known_error": "As it's run here, against 42 measured levels of 3d metals on a site (19 in Si or Ge), this method was 0.23 eV off on average, or 19% of the gap (89% at worst), where guessing mid-gap is 24% off. Any that it didn't find in the gap (7) count as at its edge. That missed our pass mark, since it often mistook the change from one guest to another. It gave no value for 3 more. As it's run here, 27 levels of 3d metals were 0.44 eV from measured ones on average, or 51% of their mean depth. We count that as a miss. Any that it didn't find in the gap (7) count as at its edge. It gave no value for 3 more, which may be the harder ones. The tests of the method as it's run here weren't blind: the calculation, and our rules for which values count, were refined after results on those cases had been seen, though nothing was fitted to them."}, "values": {"host_band_gap_eV": 3.35, "stable_charges": [1, 0], "transition_levels": [{"charges": "+1/0", "above_valence_band_eV": 0.75, "below_conduction_band_eV": 2.6}]}}}, "formation_energy_from_the_elements_in_mid_gap": {"about": "The guest comes from its element at 0 K, and any atom that it replaces returns to its own, so no compound limits their chemical potentials. The Fermi level is in the middle of HSE06's gap, and each method has its own lowest charge there. The elements have r²SCAN's structures and magnetic orders in each method, but for weak moments and moves worth under 0.05 eV, and any change that r²SCAN found in a larger supercell is added in each. Unless it's noted otherwise, the r²SCAN and rev-vdW-DF2 values are VASP's, shifted by our DFT code's difference from it on single points in r²SCAN. The HSE06 value comes from the same code and supercells as its levels, with no dispersion forces. The rev-vdW-DF2 value comes from single points in VASP on r²SCAN's structures and spins, at each charge within 0.5 eV of the lowest in r²SCAN. HSE06's and rev-vdW-DF2's formation energies haven't been checked against measurements. The charge in mid-gap is 0 in r²SCAN+rVV10, 0 in HSE06, +1 in rev-vdW-DF2. HSE06's value rests on elemental V, and a hybrid is poorly suited to a metal with partly filled d bands.", "r²SCAN+rVV10": {"program": "VASP, shifted towards our DFT code", "charge": 0, "energy_eV": 0.94}, "HSE06": {"program": "our DFT code", "charge": 0, "energy_eV": 0.04, "by_charge_with_fermi_level_at_valence_band_top_eV": {"+1": -0.88, "0": 0.04}}, "rev-vdW-DF2": {"program": "VASP, shifted towards our DFT code", "charge": 1, "energy_eV": 1.56}, "agreement": {"on_the_sign": "too near zero to tell", "spread_eV": 1.52, "spread_as_percent_of_the_mean_size": 180}}, "explaining_quantities": {"about": "These are for the first supercell, and the charges that came out stable, except those whose energy is only an estimate. Each functional relaxes from the last one's structure, and stops once it's predicted to gain under 8 meV more (16 in r²SCAN, after its first step), so distances may be a few hundredths of an Å off its own minimum, or still the last one's. One k-point can split bonds that should be equal, by as much as 6% for a soft centre in a narrow gap, and so a splitting of that size doesn't show a real distortion. A guest's move off its site may be false too. Orbitals are Kohn–Sham ones at the supercell's one k-point, which misses the band edges, and count from that functional's own valence-band top with no correction for the cell's charge, so they aren't transition levels. The nearest atoms needn't all be bonded.", "host_band_edges_on_r²SCAN+rVV10's_structure_with_the_mean_potentials_aligned": {"r²SCAN+rVV10": {"valence_band_top_eV": 0.0, "conduction_band_bottom_eV": 2.4}, "HSE06": {"valence_band_top_eV": -0.29, "conduction_band_bottom_eV": 2.46}}, "host_static_permittivity_in_r²SCAN_principal_values": [7.9, 7.9, 7.9], "r²SCAN+rVV10": {"moments_and_shares": "within VASP's atomic spheres", "nearest_atoms_of_the_replaced_atom_Å": {"Te": [2.83, 2.83, 2.83, 2.83]}, "by_charge": {"+1": {"no_atom_moved_in_this_functional": true, "nearest_atoms_Å": {"Te": [2.66, 2.66, 2.66, 2.66]}, "guest_off_its_site_Å": 0.01, "largest_move_of_a_host_atom_Å": 0.18, "the_cell's_moment_μB": 2, "moment_on_the_guest_μB": 2.02, "highest_filled_orbital": {"eV": -0.21, "percent_on_the_guest": 52}, "lowest_empty_orbital": {"eV": 1.24, "percent_on_the_guest": 81}}, "0": {"nearest_atoms_Å": {"Te": [2.76, 2.76, 2.77, 2.77]}, "guest_off_its_site_Å": 0.16, "largest_move_of_a_host_atom_Å": 0.16, "the_cell's_moment_μB": 3, "moment_on_the_guest_μB": 2.58, "highest_filled_orbital": {"eV": 1.04, "percent_on_the_guest": 82}, "lowest_empty_orbital": {"eV": 2.22, "percent_on_the_guest": 88}}}}, "HSE06": {"moments_and_shares": "Hirshfeld's and Voronoi's, in our DFT code", "nearest_atoms_of_the_replaced_atom_Å": {"Te": [2.83, 2.83, 2.83, 2.83]}, "by_charge": {"+1": {"nearest_atoms_Å": {"Te": [2.68, 2.68, 2.68, 2.68]}, "guest_off_its_site_Å": 0.01, "largest_move_of_a_host_atom_Å": 0.16, "the_cell's_moment_μB": 2, "moment_on_the_guest_μB": 2.11, "highest_filled_orbital": {"eV": -0.34, "percent_on_the_guest": 1}, "lowest_empty_orbital": {"eV": 1.82, "percent_on_the_guest": 65}}, "0": {"no_atom_moved_in_this_functional": true, "nearest_atoms_Å": {"Te": [2.76, 2.76, 2.77, 2.77]}, "guest_off_its_site_Å": 0.16, "largest_move_of_a_host_atom_Å": 0.16, "the_cell's_moment_μB": 3, "moment_on_the_guest_μB": 2.77, "highest_filled_orbital": {"eV": 0.51, "percent_on_the_guest": 51}, "lowest_empty_orbital": {"eV": 3.06, "percent_on_the_guest": 65}}}}, "DD-RSH-CAM": {"moments_and_shares": "Hirshfeld's and Voronoi's, in our DFT code", "nearest_atoms_of_the_replaced_atom_Å": {"Te": [2.84, 2.84, 2.84, 2.84]}, "by_charge": {"+1": {"nearest_atoms_Å": {"Te": [2.7, 2.7, 2.7, 2.7]}, "guest_off_its_site_Å": 0.01, "largest_move_of_a_host_atom_Å": 0.14, "the_cell's_moment_μB": 2, "moment_on_the_guest_μB": 2.11, "highest_filled_orbital": {"eV": -0.35, "percent_on_the_guest": 0}, "lowest_empty_orbital": {"eV": 2.64, "percent_on_the_guest": 66}}, "0": {"nearest_atoms_Å": {"Te": [2.81, 2.82, 2.82, 2.82]}, "guest_off_its_site_Å": 0.14, "largest_move_of_a_host_atom_Å": 0.1, "the_cell's_moment_μB": 3, "moment_on_the_guest_μB": 2.84, "highest_filled_orbital": {"eV": -0.08, "percent_on_the_guest": 20}, "lowest_empty_orbital": {"eV": 4.14, "percent_on_the_guest": 37}}}}}, "structure": {"host": {"relaxed_in": "r²SCAN+rVV10", "relaxed_by": "our DFT code", "cell": {"a": 6.458}, "sites": [["Mg", "3c", 0, 0.5, 0.5], ["Cd", "1a", 0, 0, 0], ["Te", "4e", 0.2529, 0.2529, 0.2529]], "starting_structure": "an ordered model of a disordered alloy, made by putting other elements into a structure from the Materials Project or the Crystallography Open Database and relaxing it with the learned potential PET-OMat"}, "defect_in_r²SCAN+rVV10": {"supercell_vectors_Å": [[6.458, -6.458, 6.458], [6.458, -6.458, -6.458], [6.458, 12.917, 0.0]], "the_16_nearest_atoms_from_the_guest_by_charge_Å": {"+1": [["Te", 1.54, 1.53, 1.53], ["Te", -1.53, -1.54, 1.53], ["Te", -1.54, 1.54, -1.53], ["Te", 1.54, -1.55, -1.53], ["Mg", 0.04, 3.22, -3.22], ["Mg", 3.22, 0.03, -3.22], ["Mg", -3.22, -0.04, -3.22], ["Mg", -0.02, 3.23, 3.21], ["Mg", -3.22, 0.03, 3.22], ["Mg", -0.04, -3.23, -3.21], ["Mg", 0.04, -3.24, 3.21], ["Mg", 3.24, -0.04, 3.22], ["Mg", 3.24, 3.22, -0.04], ["Mg", -3.22, 3.23, 0.03], ["Mg", -3.23, -3.23, -0.04], ["Mg", 3.23, -3.24, 0.03]], "0": [["Te", 1.67, -1.67, -1.42], ["Te", -1.69, 1.68, -1.39], ["Te", 1.53, 1.56, 1.7], ["Te", -1.58, -1.52, 1.7], ["Mg", -0.02, -3.21, -3.03], ["Mg", -0.02, 3.24, -3.02], ["Mg", 3.23, 0.01, -3.04], ["Mg", -3.25, 0.03, -3.03], ["Mg", -3.23, -3.18, 0.18], ["Mg", 3.19, 3.22, 0.18], ["Mg", -0.03, -3.17, 3.34], ["Mg", 3.18, 0.02, 3.35], ["Mg", 3.27, -3.27, 0.2], ["Mg", -0.01, 3.22, 3.34], ["Mg", -3.22, 0.02, 3.35], ["Mg", -3.3, 3.3, 0.19]]}}}, "notes": {"on all the methods": ["Charges from +3 to −3 were calculated, in a supercell of 48 atoms whose images lie 11.2 Å apart. There, at one mean-value k-point, away from Γ, VASP relaxed 51 defect structures with PBEsol, and then, with r²SCAN+rVV10, the best at each charge that the defect held. A relaxation stops, often at its first step in the second functional, once it is predicted to gain under 4 meV more in the first or 8 meV in the second (16 after its first step), and that gain is counted. One that runs out of steps may have up to 50 meV left. The size correction (after Kumagai and Oba) uses a static permittivity of 7.9. Of the structures in PBEsol, 16 began from random distortions, at charges of +2, +1, 0 and −1. Where PBEsol left other forms near the best there, the lowest few were relaxed in r²SCAN+rVV10 too. That stage found no clearly lower state that is counted.", "Only the nearest neighbours are listed, so longer bonds may be left out.", "Every value leaves out spin–orbit coupling, which in r²SCAN+rVV10 narrows the host's gap by 0.26 eV (11%).", "The host was relaxed with its symmetry kept. On a coarser k-mesh that both codes took, VASP's gap with the supercell's PAW files differs from our DFT code's in HSE06 by −0.081 eV (−3.0%), and in DD-RSH-CAM by −0.085 eV (−2.5%). The conduction-band bottom is set by our DFT code's gap, so depths below it from VASP's cells would change by as much against VASP's own.", "DD-RSH-CAM's share of exact exchange comes from the electronic permittivity in r²SCAN, and wasn't made self-consistent. Fitted to the screening in the random-phase approximation on r²SCAN's bands, its inverse range is 1.11 Å⁻¹.", "The search can still miss a lower structure. In 91 settled defects of a random sample, twelve further random starting structures at each charge that they held lowered the least energy at some Fermi level by over 0.1 eV in 11, in r²SCAN's first supercell. The median of those falls was 0.4 eV (17% of the gap), and the largest 1.9 eV. Counting unstable charges too, 27 of 424 states fell by over 0.1 eV. This record's values include no such further random structures.", "To scale any error here, 0.1 eV is 3.6% of this crystal's gap in HSE06. The tests and other runs of ours that the methods' notes cite mostly used earlier builds of the programs."], "on r²SCAN+rVV10": ["Aligned by the mean electrostatic potential, HSE06's valence-band top lies 0.29 eV below r²SCAN+rVV10's, and its conduction-band bottom 0.06 eV above r²SCAN+rVV10's, whose gap is 2.40 eV with the supercell's settings. Unless it is said below, a deep level stays put while those edges move, so its depth changes by that edge's shift.", "With r²SCAN+rVV10, VASP also relaxed the states that are stable or nearly so in a larger supercell, of 96 atoms whose images lie 15.8 Å apart, and corrected them likewise. That changed their energies by −0.03 eV at +1, −0.01 eV at 0 and −0.04 eV at −1. The results include those changes, while the structures and the relaxation that follows a capture are the first cell's. Any other charge takes the change of the nearest one that was repeated.", "No negative state was found to be stable in the gap (though the crossing (0/−1) lies only 0.08 eV inside the conduction band).", "At a charge of +1, with two unpaired electrons and 90% of the atoms' spin on one V, it has 4 Te at 2.66 Å, where Cd had 4 Te at 2.83 Å. At a charge of 0, with three unpaired electrons and 96% of the atoms' spin on one V, it has 4 Te at 2.77 Å, where Cd had 4 Te at 2.83 Å.", "These energies put the crystal 1 meV per atom above its competing phases of other formulas, which is within the functional's error, so it is taken as level with them, which narrows the chemical potentials' range or fixes them.", "Of that relaxation, 0.09 eV is the correction for the cell's size, mostly for the ions' polarisation beyond it. The motion and its forces are only those within the cell. By the forces that set off that motion, the phonons' mean energy is 22 meV, and so the Huang–Rhys factor is 16. That makes the band 0.21 eV wide at half its height in the cold, and 0.33 eV at 300 K. The two states' parabolas cross 0.95 eV up, which is the classical barrier to capture without light. Any error in HSE06's gap passes into these energies. Stiff modes rule the phonons' mean energy, so the Huang–Rhys factor is a lower bound. This isn't the light of a transition within V's own d or f shells, which wasn't calculated. In our tests of an earlier version of this method in GaN, emission peaks were 0.15 to 0.9 eV too low, or 4 to 26% of its gap.", "Where V has a partly filled d or f shell, its levels are less sure, since r²SCAN misplaces such a shell.", "With the Fermi level at the valence-band top, the formation energy is 1.05 eV at a charge of +3 and 7.73 eV at −2. By these runs those charges are never stable, and in a larger cell the defect may not keep them.", "With the Fermi level less than 0.01 eV above the valence-band top its energy is below zero, so it would form until it had pushed the Fermi level back.", "HSE06 often makes so wide a gap too narrow, by a few tenths of an eV or, in the widest, by over 2 eV, so levels may lie further from one edge or both than is given, and one just inside the true gap may be missed. The edges' error also passes into the formation energies of charged states, and of those with a shallow or localised carrier.", "The chemical potentials rest on energies at 0 K in r²SCAN+rVV10, by our DFT code, of the elements, the host and any competing phases, each relaxed within its symmetry and searched for lower magnetic states in small cells. Those phases were picked from lists of known and predicted crystals by earlier calculations and learned potentials' estimates, so one may have been missed. Unmeasured cells that seem to be only the host with a little of the guest weren't counted.", "The formation energy depends only on the difference between the two chemical potentials, and other pairs may give the same."], "on HSE06": ["Our DFT code then relaxed the perfect cell and six of the defect's structures in HSE06, on the same lattice but without dispersion forces. The perfect cell's atoms hardly moved. The valence-band top and the gap of 2.75 eV are HSE06's by our DFT code for the crystal's own cell, whose atoms were relaxed likewise, but on a k-mesh and with its symmetry kept. That hardly changed the gap.", "At each structure's end our DFT code searched for a lower electronic state, with the net spin free. The atoms were held in that search, so it can miss a state that is lower only once they have moved. For the states that count it found none more than 0.03 eV lower.", "With r²SCAN+rVV10, VASP also relaxed the states that are stable or nearly so in a larger supercell, of 96 atoms whose images lie 15.8 Å apart, and corrected them likewise. That changed their energies by −0.03 eV at +1, −0.01 eV at 0 and −0.04 eV at −1. HSE06 wasn't run in that cell, and its energies at those charges are given the same changes. Any other charge takes the change of the nearest one that was repeated.", "As the Fermi level rises through the gap, the defect's charge goes from +1 to 0. (+1/0) lies 0.92 eV above the valence-band top and 1.84 eV below the conduction-band bottom. No negative state was found to be stable in the gap (though the crossing (0/−1) lies only 0.11 eV inside the conduction band).", "Counting from the valence-band top, the study from r²SCAN+rVV10's energies, in the same gap, has (+1/0) at 1.20 eV.", "At a charge of +1, with two unpaired electrons and 94% of the atoms' spin on one V, it has 4 Te at 2.68 Å, where Cd had 4 Te at 2.83 Å. At a charge of 0, with three unpaired electrons and 92% of the atoms' spin on one V, it has 4 Te at 2.77 Å, where Cd had 4 Te at 2.83 Å.", "In HSE06 some of the charge is in a band at a charge of −2, so that state is left out.", "The defect's own relaxation in HSE06 gained 0.03 eV at +3, 0.01 eV at +2, 0.00 eV at +1, 0.00 eV at 0 and 0.00 eV at −1.", "At a charge of +1 the defect can capture an electron from the conduction-band bottom, which frees 1.84 eV. The atoms then move, by 3.6 amu^½ Å in mass-weighted distance, and give 0.36 eV to phonons, so the emission peaks at 1.47 eV. Of that relaxation, 0.09 eV is the correction for the cell's size, mostly for the ions' polarisation beyond it. The motion and its forces are only those within the cell. By the forces that set off that motion, the phonons' mean energy is 24 meV, and so the Huang–Rhys factor is 15. That makes the band 0.22 eV wide at half its height in the cold, and 0.33 eV at 300 K. The two states' parabolas cross 1.5 eV up, which is the classical barrier to capture without light. Any error in HSE06's gap passes into these energies. Stiff modes rule the phonons' mean energy, so the Huang–Rhys factor is a lower bound. This isn't the light of a transition within V's own d or f shells, which wasn't calculated. This hybrid's light, as it's calculated here, wasn't checked against measurement.", "Where V has a partly filled d or f shell, its levels are less sure, since its starting structures and spins come from semilocal functionals, and a hybrid too can misplace such a shell.", "HSE06 often makes so wide a gap too narrow, by a few tenths of an eV or, in the widest, by over 2 eV, so levels may lie further from one edge or both than is given, and one just inside the true gap may be missed."], "on DD-RSH-CAM": ["Our DFT code then relaxed the perfect cell and six of the defect's structures in DD-RSH-CAM, on the same lattice but without dispersion forces. The perfect cell's atoms moved by up to 0.01 Å, which gained 0.00 eV, and the defect's structures were given the same moves beforehand. The valence-band top and the gap of 3.36 eV are DD-RSH-CAM's by our DFT code for the crystal's own cell, whose atoms were relaxed likewise, but on a k-mesh and with its symmetry kept. That narrowed the gap by 0.01 eV. DD-RSH-CAM's share of exact exchange falls from 100% at short range to 18% at long range, which is the inverse of the crystal's electronic permittivity, and is half way between at 0.4 Å.", "At each structure's end our DFT code searched for a lower electronic state, with the net spin free. The atoms were held in that search, so it can miss a state that is lower only once they have moved. At a charge of +3 it found a state 0.23 eV lower, with a net moment of 0.0 μB, which isn't counted, since a carrier is in a band or a wide orbital there, which gains too much by exchange with itself in so small a cell.", "With r²SCAN+rVV10, VASP also relaxed the states that are stable or nearly so in a larger supercell, of 96 atoms whose images lie 15.8 Å apart, and corrected them likewise. That changed their energies by −0.03 eV at +1, −0.01 eV at 0 and −0.04 eV at −1. DD-RSH-CAM wasn't run in that cell, and its energies at those charges are given the same changes. Any other charge takes the change of the nearest one that was repeated.", "As the Fermi level rises through the gap, the defect's charge goes from +1 to 0. (+1/0) lies 0.75 eV above the valence-band top and 2.60 eV below the conduction-band bottom. No negative state was found to be stable in the gap (though the crossing (0/−1) lies only 0.28 eV inside the conduction band).", "Counting from the valence-band top, the study from r²SCAN+rVV10's energies, in HSE06's gap of 2.8 eV, has (+1/0) at 1.20 eV.", "At a charge of +1, with two unpaired electrons and 94% of the atoms' spin on one V, it has 4 Te at 2.70 Å, where Cd had 4 Te at 2.84 Å. At a charge of 0, with three unpaired electrons and 94% of the atoms' spin on one V, it has 4 Te at 2.82 Å, where Cd had 4 Te at 2.84 Å.", "In DD-RSH-CAM some of the charge is in a band at a charge of +2 and −2, so those are left out.", "The defect's own relaxation in DD-RSH-CAM gained 0.07 eV at +3, 0.01 eV at +1, 0.02 eV at 0 and 0.02 eV at −1.", "At a charge of +1 the defect can capture an electron from the conduction-band bottom, which frees 2.60 eV. The atoms then move, by 3.9 amu^½ Å in mass-weighted distance, and give 0.40 eV to phonons, so the emission peaks at 2.20 eV. Of that relaxation, 0.10 eV is the correction for the cell's size, mostly for the ions' polarisation beyond it. The motion and its forces are only those within the cell. By the forces that set off that motion, the phonons' mean energy is 24 meV, and so the Huang–Rhys factor is 17. That makes the band 0.23 eV wide at half its height in the cold, and 0.35 eV at 300 K. The two states' parabolas cross 3.0 eV up, which is the classical barrier to capture without light. Any error in DD-RSH-CAM's gap passes into these energies. Stiff modes rule the phonons' mean energy, so the Huang–Rhys factor is a lower bound. This isn't the light of a transition within V's own d or f shells, which wasn't calculated. This hybrid's light, as it's calculated here, wasn't checked against measurement.", "Where V has a partly filled d or f shell, its levels are less sure, since its starting structures and spins come from semilocal functionals, and a hybrid too can misplace such a shell."]}, "run_times": ["HSE06 single point, with a search for lower states, in our DFT code (48 atoms): 19 s on one H200.", "HSE06 relaxation, with a search for lower states, in our DFT code (48 atoms): 11 s on one H200.", "HSE06 band edges of the host in our DFT code, 2 runs (8 atoms): 7 to 15 s each on 16 vCPUs (AMD EPYC).", "HSE06 relaxation of the host's own cell in our DFT code (8 atoms): 12 s on 8 vCPUs (Intel Xeon).", "HSE06 relaxation, with a search for lower states, in our DFT code, 6 runs (48 atoms): 1,057 to 3,166 s each on 8 vCPUs (AMD EPYC, Intel Xeon).", "DD-RSH-CAM single point, with a search for lower states, in our DFT code (48 atoms): 22 s on one H200.", "DD-RSH-CAM relaxation, with a search for lower states, in our DFT code (48 atoms): 21 s on one H200.", "DD-RSH-CAM band edges of the host in our DFT code, 2 runs (8 atoms): 10 to 39 s each on 16 vCPUs (AMD EPYC, Intel Xeon).", "DD-RSH-CAM relaxation of the host's own cell in our DFT code (8 atoms): 51 s on 8 vCPUs (Intel Xeon).", "DD-RSH-CAM relaxation, with a search for lower states, in our DFT code, 6 runs (48 atoms): 1,183 to 3,952 s each on 8 vCPUs (AMD EPYC, Intel Xeon).", "HSE06 single point, with a search for lower states, in our DFT code (48 atoms): 1,540 s on 8 vCPUs (Intel Xeon).", "DD-RSH-CAM single point, with a search for lower states, in our DFT code (48 atoms): 4,977 s on 8 vCPUs (Intel Xeon).", "HSE06 single point of a reference in our DFT code, 2 runs (1 to 2 atoms): 14 to 22 s each on 8 vCPUs (AMD EPYC).", "r²SCAN+rVV10 single point, with a search for lower states, in our DFT code, 3 runs (48 atoms): 113 to 148 s each on 8 vCPUs (AMD EPYC, Intel Xeon).", "r²SCAN+rVV10 single point of a reference in our DFT code, 2 runs (1 to 2 atoms): 3 to 4 s each on 8 vCPUs (AMD EPYC)."]}